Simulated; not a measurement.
{"formula": "BaRuSnP", "space_group": "P4/nmm", "property": "Bader charges", "method": {"name": "r²SCAN+rVV10, with Bader's analysis of the density", "program": "our DFT code", "known_error": "In our tests on over 100 crystals, our DFT code's and VASP's mean charges of an element differed by 0.01 e in the median, and by about 0.3 e at most, in perchlorates, where our DFT code's match a calculation with all the electrons."}, "notes": ["A Bader charge is not an oxidation state: in a salt it's usually smaller, and in an alloy it also counts how the atoms share the space.", "Our own script averages the atoms' charges, and gives any maximum of the density on a bond between two like atoms of a non-metal or metalloid to those atoms.", "Electrons between the atoms, as in an electride, count as an atom's unless the density has a maximum there.", "The values leave out spin–orbit coupling."], "structure": {"origin_choice": 2, "cell": {"a": 4.109, "c": 11.922}, "sites": [["Ba", "2c", 0.25, 0.25, 0.2384], ["Ru", "2a", 0.75, 0.25, 0], ["Sn", "2b", 0.75, 0.25, 0.5], ["P", "2c", 0.25, 0.25, 0.9063]], "relaxed_in": "r²SCAN+rVV10", "starting_structure": "a calculated one from the Alexandria database"}, "values": {"mean_charges_e": {"Ba": 1.26, "Ru": -0.14, "Sn": -0.46, "P": -0.66}, "mean_basin_volumes_Å3": {"Ba": 28.2, "Ru": 17.1, "Sn": 33.8, "P": 21.6}}, "ground_state": {"method": "r²SCAN+rVV10", "program": "our DFT code", "energy_above_hull_meV_per_atom": 112, "magnetic_order": "none"}, "run_times": {"this_property": ["Our DFT code, r²SCAN+rVV10 single point with Bader charges (8 atoms, 432 k-points): 35 s on 4 vCPUs (Intel Xeon)."]}}